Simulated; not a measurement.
{"formula": "NaCeCdCl6", "space_group": "P-31c", "property": "electric field gradients and quadrupole couplings", "method": {"name": "r²SCAN+U (U = 1 eV on Ce)", "program": "dft", "known_error": "In our tests on 74 crystals, none a known magnet or with a U, 83 quadrupole couplings lay typically 10% from the measured ones, but small ones can be far off, and in four salts with nearly degenerate d orbitals Fe's Mössbauer splittings were mostly 1.6 to 3 times too large."}, "notes": ["The gradients are for atoms at rest. Vzz is the tensor's principal value of largest size. A coupling is the size of eQVzz/h, for the isotope's tabulated quadrupole moment Q (Stone, IAEA, INDC(NDS)-0833, 2021).", "Spin–orbit coupling is left out, which can move the gradients at and beside Ce. In our tests it moved some heavy elements' by next to nothing, and Bi's in Bi₂Se₃ by over half.", "The gradients are those of the magnetic state, whose order, uneven filling of the orbitals or slight distortion can give a site a gradient or an asymmetry that the structure's symmetry forbids. Where it makes a site's atoms differ, the largest is given. An NQR line leaves out the hyperfine field of that order, which would split it.", "The remaining notes are on the crystal's structure and ground state.", "In our tests on UO₂, CeO₂ and CeF₃, the gap in r²SCAN+U was about 1 to 3 eV too narrow (against the measured gaps in Chen and Kaltsoyannis, J. Phys. Chem. C 126, 11426, 2022; Lukens et al., Chemical Science, 2023; and Itoh et al., Journal of Luminescence, 2009).", "r²SCAN+U can choose the wrong magnetic order, or give one to a crystal that really has none."], "caution": "Some of these results are doubtful; see the notes after them.", "structure": {"cell": {"a": 6.894, "c": 12.32}, "sites": [["Na", "2b", 0, 0, 0], ["Ce", "2c", "1/3", "2/3", 0.25], ["Cd", "2d", "2/3", "1/3", 0.25], ["Cl", "12i", 0.015, 0.3537, 0.6279]], "relaxed_in": "r²SCAN+U (U = 1 eV on Ce)", "starting_structure": "a calculated one from the Alexandria database"}, "values": {"sites": {"Na": {"Vzz_1e21_V_per_m2": 0.03, "asymmetry": 0.0, "isotope": "23Na", "quadrupole_coupling_size_MHz": 0.076, "highest_NQR_line_MHz": 0.038}, "Ce": {"Vzz_1e21_V_per_m2": null}, "Cd": {"Vzz_1e21_V_per_m2": 0.37, "asymmetry": 0.0}, "Cl": {"Vzz_1e21_V_per_m2": -6.16, "asymmetry": 0.88, "Vzz_axis": "at 87° to its shortest bond (to Cd)", "isotope": "35Cl", "quadrupole_coupling_size_MHz": 12.2, "highest_NQR_line_MHz": 6.83}}}, "ground_state": {"method": "r²SCAN+U", "program": "dft", "energy_above_hull_meV_per_atom": 43, "magnetic_order": "ferromagnetic", "kind_of_order_is_decided_in_this_method": false}, "notes_on_the_results": {"notes": ["In 10²¹ V/m², Vzz comes out as +4.01 (asymmetry 0.00) at Ce. That isn't given as a value, since the f shell may be partly filled, and this calculation can't be relied on for which of its orbitals are filled.", "By Löwdin's projections, Cl's p orbital along the axis of Vzz holds 1.92 electrons, and the two across it 1.83 each on average. These counts move charge from anions to cations, so they compare only between sites with like neighbours, and to about 0.03 electron. In our tests an imbalance of under 0.2 electron followed the gradient poorly.", "Where the asymmetry is near 1, Vzz's sign and axis say little.", "The remaining notes are on the crystal's structure and ground state.", "The magnetic order is undecided, since the lowest states are too close to rank with confidence.", "The electrons with a U may settle in several states, and this is the lowest that a search found in this cell."]}, "run_times": {"this_property": ["r²SCAN+U single point with electric field gradients (18 atoms, 75 k-points, spin-polarised): 31 s on 16 vCPUs (Intel Xeon).", "r²SCAN+U single point (18 atoms, 75 k-points, spin-polarised): 14 s on 16 vCPUs (AMD EPYC).", "Together these used 12 vCPU-minutes."]}}